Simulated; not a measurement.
{"formula": "EuPO4", "space_group": "P2_1/c", "property": "electric field gradients and quadrupole couplings", "method": {"name": "r²SCAN", "program": "dft", "known_error": "In our tests on 74 crystals, none a known magnet or with a U, 83 quadrupole couplings lay typically 10% from the measured ones, but small ones can be far off, and in four salts with nearly degenerate d orbitals Fe's Mössbauer splittings were mostly 1.6 to 3 times too large."}, "notes": ["The gradients are for atoms at rest. Vzz is the tensor's principal value of largest size. A coupling is the size of eQVzz/h, for the isotope's tabulated quadrupole moment Q (Stone, IAEA, INDC(NDS)-0833, 2021). A site's number counts its element's sites in the structure's order.", "Spin–orbit coupling is left out, which can move the gradients at and beside Eu. In our tests it moved some heavy elements' by next to nothing, and Bi's in Bi₂Se₃ by over half.", "The gradients are those of the magnetic state, whose order, uneven filling of the orbitals or slight distortion can give a site a gradient or an asymmetry that the structure's symmetry forbids. Where it makes a site's atoms differ, the largest is given. An NQR line leaves out the hyperfine field of that order, which would split it.", "The remaining notes are on the crystal's structure and ground state.", "r²SCAN puts Eu's filled 4f levels too high, which narrows the gap of a compound of divalent Eu or closes it, and its volume can be 5% too small. It also binds trivalent Eu too weakly, by about 0.6 eV for each Eu atom beyond its usual error, in our test against measurement.", "Beside the open 4f shell of trivalent Ce, Eu or Yb, the gap in r²SCAN usually opens at the 4f levels, and was 4 to 8 times too narrow in our tests on five oxides.", "r²SCAN can choose the wrong magnetic order, or give one to a crystal that really has none."], "caution": "The crystal's structure or ground state is in some doubt; see the notes after the results.", "structure": {"cell": {"a": 6.365, "b": 6.909, "c": 8.056, "beta": 126.37}, "sites": [["Eu", "4e", 0.1841, 0.1581, 0.2788], ["P", "4e", 0.3099, 0.6626, 0.1969], ["O", "4e", 0.1196, 0.6641, 0.6168], ["O", "4e", 0.1882, 0.5052, 0.2502], ["O", "4e", 0.3395, 0.6031, 0.0278], ["O", "4e", 0.409, 0.2122, 0.1217]], "relaxed_in": "r²SCAN", "starting_structure": "a measured one from the Crystallography Open Database"}, "values": {"sites": {"Eu": {"Vzz_1e21_V_per_m2": null}, "P": {"Vzz_1e21_V_per_m2": -0.92, "asymmetry": 0.47}, "O1": {"Vzz_1e21_V_per_m2": 7.42, "asymmetry": 0.26, "Vzz_axis": "towards a neighbouring P", "isotope": "17O", "quadrupole_coupling_size_MHz": 4.59, "highest_NQR_line_MHz": 1.36}, "O2": {"Vzz_1e21_V_per_m2": 8.01, "asymmetry": 0.26, "Vzz_axis": "towards a neighbouring P", "isotope": "17O", "quadrupole_coupling_size_MHz": 4.96, "highest_NQR_line_MHz": 1.47}, "O3": {"Vzz_1e21_V_per_m2": 7.23, "asymmetry": 0.38, "Vzz_axis": "towards a neighbouring P", "isotope": "17O", "quadrupole_coupling_size_MHz": 4.48, "highest_NQR_line_MHz": 1.31}, "O4": {"Vzz_1e21_V_per_m2": 7.63, "asymmetry": 0.55, "Vzz_axis": "towards a neighbouring P", "isotope": "17O", "quadrupole_coupling_size_MHz": 4.72, "highest_NQR_line_MHz": 1.35}}}, "ground_state": {"method": "r²SCAN", "program": "dft", "energy_above_hull_meV_per_atom": 0, "magnetic_order": "ferromagnetic"}, "notes_on_the_results": {"notes": ["In 10²¹ V/m², Vzz comes out as +11.2 (asymmetry 0.62) at Eu. That isn't given as a value, since the f shell isn't half full, and this calculation can't be relied on for which of its orbitals are filled.", "By Löwdin's projections, O1's p orbital along the axis of Vzz holds 1.55 electrons, and the two across it 1.75 each on average; O2's p orbital along the axis of Vzz holds 1.55 electrons, and the two across it 1.75 each on average; O4's p orbital along the axis of Vzz holds 1.55 electrons, and the two across it 1.74 each on average. These counts move charge from anions to cations, so they compare only between sites with like neighbours, and to about 0.03 electron. In our tests such counts followed large changes of a gradient, but not always those of about 10%.", "The remaining notes are on the crystal's structure and ground state.", "Its Eu has a moment of about 6 μB, which marks it as trivalent, or nearly so. The real trivalent ion has no moment in its ground state, since its orbital moment, which is left out here, cancels its spin. r²SCAN also puts its one empty majority-spin 4f level at or just above the Fermi level, which closes any real gap or makes it far too narrow."]}, "run_times": {"this_property": ["r²SCAN single point with electric field gradients (24 atoms, 144 k-points, spin-polarised): 66 s on 16 vCPUs (AMD EPYC).", "r²SCAN single point (24 atoms, 144 k-points, spin-polarised): 90 s on 16 vCPUs (AMD EPYC).", "Together these used 42 vCPU-minutes."]}}